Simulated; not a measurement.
{"formula": "La3AgGeS7", "space_group": "P6_3", "property": "Seebeck coefficient against doping and temperature", "of": {"carriers": "holes"}, "method": {"name": "Boltzmann equation at a constant relaxation time, on HSE06's bands with spin–orbit coupling, as our own script fitted them to its levels and r²SCAN's", "program": "The DFT code and BoltzTraP2 26.3.1", "known_error": "In our only tests with gaps over 1 eV in r²SCAN, on three oxides and TiCoSb, whose gaps reach 2.2 eV, it fell short of all 14 measured coefficients, typically by a third. Our checks add no k-points between the lines that a note describes, so a value can occasionally be off by several times what they show, above all where many bands cross near an edge, as in a supercell."}, "notes": ["Each mass is that of one parabolic band with as many holes and the same conductivity or Seebeck coefficient.", "The values without an axis are for grains of all orientations side by side.", "While one sign of carrier conducts, the coefficient depends on how the relaxation time changes with energy, and not on its length. The second set of values has scattering in proportion to the density of states, which in doped crystals missed measurements by more, nearly always falling short, and sometimes had the wrong sign.", "The highest power factor is sought among the dopings of 10¹⁷ to 10²¹ per cm³ that give the coefficient the carriers' own sign, and leave the Fermi level within 0.5 eV of the gap.", "Doping only moves the Fermi level in the static crystal's bands, which is crude at 10²¹ per cm³. Phonon drag and polarons are left out, and whether the crystal can be so doped or so heated isn't calculated.", "The remaining notes are on the crystal's structure and ground state.", "r²SCAN puts Cu's and Ag's filled d levels too high, so such a compound's gap is typically 0.6 to 1.1 eV too narrow, and can close."], "values": {"net_doping_per_cm3": [1e+18, 1e+19, 1e+20, 1e+21], "seebeck_coefficient_microvolt_per_K": {"300 K": [552, 358, 188, 62], "600 K": [671, 473, 280, 107], "900 K": [724, 525, 329, 142]}, "seebeck_coefficient_with_scattering_by_density_of_states_microvolt_per_K": {"300 K": [456, 260, 85, 17], "600 K": [576, 378, 188, 46], "900 K": [645, 447, 252, 81]}, "seebeck_coefficient_by_axis_microvolt_per_K": {"a": {"300 K": [549, 354, 183, 52], "600 K": [660, 462, 269, 91], "900 K": [708, 510, 313, 123]}, "c": {"300 K": [574, 380, 220, 98], "600 K": [721, 523, 331, 154], "900 K": [776, 577, 380, 190]}}, "conductivity_over_relaxation_time_1e18_per_ohm_m_s": {"300 K": [0.021, 0.2, 1.8, 11], "600 K": [0.013, 0.13, 1.2, 9.0], "900 K": [0.0093, 0.093, 0.9, 7.2]}, "conductivity_over_relaxation_time_by_axis_1e18_per_ohm_m_s": {"a": {"300 K": [0.027, 0.26, 2.3, 13], "600 K": [0.016, 0.16, 1.5, 10], "900 K": [0.011, 0.11, 1.0, 7.7]}, "c": {"300 K": [0.0081, 0.08, 0.72, 7.0], "600 K": [0.007, 0.07, 0.69, 6.6], "900 K": [0.0063, 0.063, 0.63, 6.0]}}, "fermi_level_below_the_valence_band_top_eV": {"300 K": [-0.1, -0.04, 0.03, 0.15], "600 K": [-0.28, -0.16, -0.03, 0.12], "900 K": [-0.48, -0.3, -0.12, 0.08]}, "conductivity_mass_in_electron_masses": {"300 K": [1.4, 1.4, 1.6, 2.5], "600 K": [2.2, 2.2, 2.3, 3.1], "900 K": [3.0, 3.0, 3.1, 3.9]}, "seebeck_mass_in_electron_masses": {"300 K": [1.6, 1.6, 1.9, 2.1], "600 K": [2.0, 2.0, 2.0, 1.9], "900 K": [2.0, 2.0, 2.0, 1.9]}, "highest_power_factor_over_relaxation_time_1e10_W_per_m_K2_s": {"300 K": 7.2, "600 K": 13, "900 K": 16}, "doping_at_that_power_factor_per_cm3": {"300 K": 3e+20, "600 K": 4e+20, "900 K": 6e+20}, "seebeck_coefficient_at_that_power_factor_microvolt_per_K": {"300 K": 128, "600 K": 173, "900 K": 184}, "gap_of_these_bands_eV": 2.79}, "structure": {"cell": {"a": 10.502, "c": 5.877}, "sites": [["Ag", "2a", 0, 0, 0], ["La", "6c", 0.1238, 0.359, 0.0424], ["Ge", "2b", "1/3", "2/3", 0.6284], ["S", "2b", "1/3", "2/3", 0.2566], ["S", "6c", 0.0908, 0.2646, 0.5275], ["S", "6c", 0.1114, 0.5892, 0.7787]], "relaxed_in": "r²SCAN", "starting_structure": "a calculated one from the Materials Project"}, "ground_state": {"method": "r²SCAN", "program": "dft", "energy_above_hull_meV_per_atom": 0, "magnetic_order": "none"}, "notes_on_the_results": {"notes": ["The bands are r²SCAN's, corrected by a fit to HSE06's own levels at 34 k-points. Near the edges the fit misses a point that is left out of it by about 5 meV, on average.", "The bands have a gap of 2.79 eV, against a gap of 2.27 eV in r²SCAN with spin–orbit coupling. HSE06 places f bands only roughly, so these results would be unreliable if the narrow f bands of La lay near a band edge, which this calculation doesn't tell.", "Within 0.3 eV of their top, the valence bands have maxima at a point near k = (0, 0, 0.15) (2 valleys, in one spin–orbit branch), at a point near k = (0, 0, 0.12) (2 valleys, in one spin–orbit branch, 0.05 eV lower), at Γ (one valley, in one spin–orbit branch, 0.08 eV lower), at A (one valley, in one spin–orbit branch, 0.16 eV lower) and further off at other points. Here k is in the reciprocal axes of the conventional cell. Valleys with a barrier of under 15 meV between them count as one. Where the coupling parts the spins, a valley that is named for a point may lie beside it. Where two bands cross, the interpolation can make the crossing look like a valley.", "The sums count the calculated bands' states within 1.2 eV of the band edges, with BoltzTraP2's limit on the Fermi function's argument (fd._FD_XMAX) set to 60. For the second set, our script finds the mean squared velocity at each energy in bins of 0.005 meV, on up to eight randomly shifted k-meshes.", "BoltzTraP2 interpolated the bands from 199 k-points that symmetry leaves distinct, and misses further points near the edges by about 3 meV. The crystal's lattice planes lie up to 9.1 Å apart, so each k-point near a band edge was put on a line of 16 across the zone, at right angles to those planes. As a check, the sums were repeated with lines of half as many, with other random shifts. That changes the given tables of Seebeck coefficients and conductivities by 3% or less, with a coefficient's size taken as at least 86 μV/K and at most 500."]}, "run_times": {"this_property": ["r²SCAN+SOC single point with band energies, 6 runs (24 atoms, 36 k-points): from 48 s (bands at 4 k-points) to 2.3 min (bands at 34 k-points) on 16 vCPUs (Intel Xeon), summing to 8.9 min.", "Gaussian-process model of a hybrid's correction to the bands, 3 runs: 1 to 2 s each on 4 vCPUs (AMD EPYC), summing to 5 s.", "HSE06+SOC single point with band energies, 5 runs (24 atoms, 12 k-points, bands at 6 k-points, light settings): 10 to 17 min each on 32 vCPUs (Intel Xeon), summing to 66 min.", "r²SCAN+SOC single point with band energies, 3 runs (24 atoms, 36 k-points): from 2.9 min (bands at 47 k-points) to 14 min (bands at 48 k-points) on 16 vCPUs (Intel Xeon), summing to 20 min.", "BoltzTraP2, band interpolation and Boltzmann transport, 2 runs (24 atoms): 25 s (36 bands, 199 irreducible k-points) and 31 s (34 bands, 91 irreducible k-points) on 4 vCPUs (AMD EPYC).", "BoltzTraP2, band interpolation and search for valleys (24 atoms, 36 bands, 62 irreducible k-points): 3 s on 4 vCPUs (AMD EPYC).", "Together these used 43 vCPU-hours."]}}